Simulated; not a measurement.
{"material": "amorphous Mg₀.₉Hf₀.₁O₀.₈N₀.₂ on 4H-SiC", "family": "amorphous insulators on GaN and silicon carbide", "design": {"channel": "4H-SiC", "host": "Mg", "guest": "Hf", "share": 0.1, "nitrogen": 0.2}, "what": "one cell of amorphous Mg₀.₉Hf₀.₁O₀.₈N₀.₂", "formula": "Hf6Mg54N12O48", "method": "Quenched from the melt with the learned potential PET-MAD, which also gave the vibrations, and relaxed with its cell in r²SCAN (our DFT code). The gap with vibrations is from one snapshot, so its difference from the gap at rest is noisy. A gap is at Γ. It passes over one filled level for every 20 anions, and up to as many empty ones that are spread over fewer than ten atoms. The optical permittivity is from r²SCAN in VASP.", "check_against_measurements": {"summary": "Barriers for holes were compared with 18 photoemission values from three groups, mostly of simple oxides on GaN. A change of insulator within one group's values was 0.63 eV off, against 1.03 eV for predicting no change, but among the metal oxides alone it was hardly better than predicting no change. Barriers for electrons failed the same check (1.6 eV off, no better than no change), and oxynitrides, the interface's own dipole and the other properties are unchecked.", "properties": {"barrier for holes": {"bar": "missed, with an error in a change of 0.63 eV, where 0.5 was allowed and predicting no change gives 1.03", "least_change_taken_as_resolved": "0.65 eV"}}, "failed": {"barrier for electrons": "an error in a change of 1.63 eV, against a bar of 0.50 and 1.60 for predicting no change"}}, "known_limit": "Against 12 measured cases on GaN and SiC, ten of this method's conduction edges were within about 0.8 eV, as often high as low. MgO's was about 3 eV too low, and that of an oxide of Al and Ti 1.5 eV too high. So a change in the barrier for electrons between insulators was no better than predicting none.", "caveats": ["By our own rule, a cell is partly crystallised if its cations' strongest Bragg peak is over half a perfect crystal's. Glassy ones have 0.15 to 0.4 of it, and some lie between.", "The hybrid's gaps of these glasses can miss those of real films by about 2 eV either way. Silica's is 9.9 eV against a measured 8.9 (Afanas'ev and Stesmans, 2000), and MgO's barriers on GaN are 2.3 eV for holes and 0.1 for electrons, against a measured 1.2 and 2.8 (Supardan and colleagues, 2019)."], "quench_ps": 13.8, "partly_crystallised": false, "density_g_cm3": 3.812, "optical_permittivity_zz": 3.451, "gap_ev": {"r2scan": 2.53, "hse06": 3.278, "dielectric_dependent_pbe0": 4.32, "dielectric_dependent_pbe0_with_vibrations": 4.065}, "cations": {"Hf": {"anions_around": 5.333, "median_bond_angstrom": 2.08}, "Mg": {"anions_around": 4.5, "median_bond_angstrom": 2.049}}, "largest_force_left_ev_angstrom": 0.039, "structure_from_learned_potential": {"lattice_angstrom": [[11.32, 0.0, 0.0], [0.0, 11.32, 0.0], [0.0, 0.0, 11.32]], "sites_fractional": [["Hf", 0.0967, 0.6275, 0.472], ["N", 0.6305, 0.9257, 0.7762], ["Mg", 0.2844, 0.1895, 0.8044], ["O", 0.4474, 0.6546, 0.4405], ["O", 0.3614, 0.7312, 0.2384], ["O", 0.1195, 0.9199, 0.7813], ["O", 0.3479, 0.9907, 0.1955], ["Mg", 0.3212, 0.4318, 0.9817], ["Mg", 0.5426, 0.0272, 0.3924], ["Hf", 0.0783, 0.0547, 0.8902], ["N", 0.4706, 0.5053, 0.1655], ["Mg", 0.7692, 0.6055, 0.3597], ["N", 0.986, 0.3815, 0.2799], ["N", 0.6775, 0.5797, 0.5027], ["Mg", 0.5154, 0.495, 0.5174], ["O", 0.38, 0.0444, 0.7297], ["O", 0.5442, 0.719, 0.657], ["O", 0.3906, 0.5121, 0.654], ["O", 0.6712, 0.1024, 0.5037], ["O", 0.888, 0.605, 0.0226], ["O", 0.5979, 0.3534, 0.5876], ["Mg", 0.2402, 0.6989, 0.8828], ["O", 0.2013, 0.0071, 0.5185], ["O", 0.8502, 0.8258, 0.8452], ["O", 0.0917, 0.595, 0.154], ["Hf", 0.7881, 0.5006, 0.9139], ["Mg", 0.4512, 0.6336, 0.7819], ["O", 0.9955, 0.1742, 0.0083], ["Mg", 0.3933, 0.0882, 0.0573], ["Mg", 0.4651, 0.3294, 0.7023], ["Mg", 0.1466, 0.1586, 0.597], ["Mg", 0.2909, 0.1145, 0.2952], ["Mg", 0.9257, 0.5544, 0.2043], ["Mg", 0.1575, 0.2081, 0.0959], ["Mg", 0.2374, 0.4252, 0.6559], ["O", 0.303, 0.2657, 0.6154], ["Mg", 0.4681, 0.8779, 0.6829], ["Mg", 0.1671, 0.9505, 0.1198], ["Mg", 0.5731, 0.8475, 0.9356], ["O", 0.8204, 0.1074, 0.7259], ["Mg", 0.3691, 0.5442, 0.3235], ["Mg", 0.2818, 0.319, 0.4311], ["Mg", 0.1853, 0.8573, 0.6287], ["O", 0.9253, 0.939, 0.4068], ["Mg", 0.7889, 0.0508, 0.3666], ["O", 0.4184, 0.1487, 0.412], ["N", 0.8011, 0.5811, 0.7513], ["O", 0.2677, 0.2832, 0.2433], ["Mg", 0.3473, 0.8147, 0.3866], ["O", 0.8582, 0.3341, 0.5857], ["Hf", 0.1448, 0.4329, 0.2247], ["O", 0.7599, 0.0731, 0.0058], ["O", 0.2479, 0.8122, 0.0216], ["Mg", 0.302, 0.9269, 0.863], ["Hf", 0.7101, 0.741, 0.7479], ["Mg", 0.4498, 0.3281, 0.2258], ["Mg", 0.9959, 0.3758, 0.4792], ["Mg", 0.8987, 0.0348, 0.111], ["Mg", 0.009, 0.7848, 0.7795], ["Mg", 0.3637, 0.0679, 0.5567], ["N", 0.2032, 0.5062, 0.3826], ["O", 0.4978, 0.219, 0.0813], ["Mg", 0.9536, 0.8144, 0.2774], ["Mg", 0.9038, 0.788, 0.0105], ["Mg", 0.5147, 0.5965, 0.0077], ["O", 0.589, 0.2217, 0.7888], ["O", 0.6285, 0.2879, 0.277], ["Mg", 0.5282, 0.0652, 0.8244], ["O", 0.3638, 0.586, 0.9226], ["N", 0.1558, 0.3888, 0.0347], ["O", 0.4641, 0.9071, 0.4958], ["O", 0.5986, 0.6877, 0.8765], ["N", 0.9048, 0.3754, 0.8583], ["O", 0.8455, 0.8587, 0.1542], ["O", 0.1226, 0.8465, 0.2589], ["O", 0.747, 0.8254, 0.5774], ["O", 0.3816, 0.3248, 0.8581], ["O", 0.2275, 0.7489, 0.4914], ["Mg", 0.6374, 0.4296, 0.146], ["Mg", 0.5271, 0.6703, 0.229], ["O", 0.6181, 0.4631, 0.9557], ["Mg", 0.7477, 0.4664, 0.6127], ["Mg", 0.2034, 0.7209, 0.1718], ["Mg", 0.0176, 0.2046, 0.3075], ["O", 0.6586, 0.7454, 0.3172], ["O", 0.4532, 0.9638, 0.9582], ["Mg", 0.6811, 0.8615, 0.1925], ["Mg", 0.7007, 0.2231, 0.6457], ["O", 0.8639, 0.1503, 0.251], ["O", 0.0282, 0.7506, 0.6123], ["O", 0.123, 0.0884, 0.2367], ["O", 0.6489, 0.0138, 0.2613], ["O", 0.104, 0.2416, 0.4564], ["Mg", 0.7798, 0.9942, 0.8558], ["O", 0.4356, 0.3952, 0.4001], ["Mg", 0.659, 0.1602, 0.1485], ["Mg", 0.7224, 0.99, 0.6282], ["Mg", 0.0548, 0.542, 0.9929], ["Mg", 0.3505, 0.6733, 0.5887], ["O", 0.0798, 0.4921, 0.6012], ["N", 0.2316, 0.0886, 0.9681], ["Mg", 0.9008, 0.7972, 0.5075], ["N", 0.9428, 0.6634, 0.3781], ["Mg", 0.0606, 0.3093, 0.9087], ["O", 0.5594, 0.777, 0.0935], ["Mg", 0.811, 0.3253, 0.2413], ["Mg", 0.3991, 0.8501, 0.1084], ["Mg", 0.835, 0.2302, 0.966], ["Hf", 0.6058, 0.7341, 0.4879], ["N", 0.0977, 0.1987, 0.7651], ["N", 0.3251, 0.7781, 0.7405], ["O", 0.7661, 0.5032, 0.2297], ["O", 0.7451, 0.3121, 0.076], ["O", 0.0141, 0.9339, 0.0132], ["Mg", 0.9285, 0.2482, 0.718], ["Mg", 0.5601, 0.2699, 0.4334], ["O", 0.0777, 0.6359, 0.8495], ["Mg", 0.5478, 0.3042, 0.9368], ["Mg", 0.0966, 0.9713, 0.3796], ["Mg", 0.9768, 0.532, 0.738]]}, "structure_after_r2scan": {"lattice_angstrom": [[11.341, -0.166, -0.175], [-0.166, 11.313, -0.084], [-0.175, -0.084, 11.275]], "sites_fractional": [["Hf", 0.0947, 0.6251, 0.4734], ["N", 0.6292, 0.9253, 0.775], ["Mg", 0.286, 0.1904, 0.8107], ["O", 0.4461, 0.6533, 0.438], ["O", 0.3603, 0.7357, 0.2361], ["O", 0.1206, 0.9217, 0.7779], ["O", 0.3444, 0.9932, 0.1925], ["Mg", 0.331, 0.4367, 0.9928], ["Mg", 0.5419, 0.0267, 0.3943], ["Hf", 0.0763, 0.0557, 0.8861], ["N", 0.4673, 0.5026, 0.1612], ["Mg", 0.7665, 0.6032, 0.3581], ["N", 0.9846, 0.3806, 0.2797], ["N", 0.6779, 0.5815, 0.5033], ["Mg", 0.515, 0.4957, 0.5216], ["O", 0.3805, 0.0471, 0.7324], ["O", 0.5418, 0.7168, 0.6532], ["O", 0.3905, 0.5091, 0.6541], ["O", 0.6735, 0.1028, 0.506], ["O", 0.8921, 0.6081, 0.0237], ["O", 0.5976, 0.3536, 0.5921], ["Mg", 0.2429, 0.6972, 0.881], ["O", 0.2025, 0.008, 0.5184], ["O", 0.8524, 0.8263, 0.8411], ["O", 0.0939, 0.5929, 0.1586], ["Hf", 0.79, 0.5003, 0.9151], ["Mg", 0.4505, 0.6353, 0.7814], ["O", 0.9936, 0.1735, 0.0042], ["Mg", 0.3921, 0.0878, 0.0565], ["Mg", 0.466, 0.3305, 0.7061], ["Mg", 0.1458, 0.1572, 0.5968], ["Mg", 0.2914, 0.1145, 0.2953], ["Mg", 0.9279, 0.5569, 0.2079], ["Mg", 0.1619, 0.209, 0.0961], ["Mg", 0.2362, 0.4197, 0.6616], ["O", 0.3045, 0.2632, 0.6129], ["Mg", 0.4679, 0.8771, 0.68], ["Mg", 0.1663, 0.9519, 0.1161], ["Mg", 0.5723, 0.8491, 0.9335], ["O", 0.8217, 0.1099, 0.7328], ["Mg", 0.3704, 0.5383, 0.323], ["Mg", 0.2812, 0.3231, 0.4329], ["Mg", 0.1875, 0.856, 0.6277], ["O", 0.9256, 0.9399, 0.4058], ["Mg", 0.7885, 0.0513, 0.368], ["O", 0.4218, 0.1474, 0.4132], ["N", 0.8012, 0.5804, 0.7539], ["O", 0.2666, 0.2827, 0.2456], ["Mg", 0.3479, 0.8116, 0.3883], ["O", 0.8566, 0.3357, 0.5872], ["Hf", 0.143, 0.4327, 0.2273], ["O", 0.7554, 0.0685, 0.007], ["O", 0.2438, 0.8125, 0.0193], ["Mg", 0.3002, 0.9284, 0.8593], ["Hf", 0.7104, 0.7377, 0.7455], ["Mg", 0.4503, 0.3266, 0.2269], ["Mg", 0.9928, 0.3717, 0.4798], ["Mg", 0.8985, 0.035, 0.1095], ["Mg", 0.0106, 0.7815, 0.7793], ["Mg", 0.3634, 0.077, 0.5601], ["N", 0.2059, 0.5033, 0.389], ["O", 0.4966, 0.2202, 0.0832], ["Mg", 0.9508, 0.8146, 0.2762], ["Mg", 0.9037, 0.7897, 0.0085], ["Mg", 0.5207, 0.601, 0.0061], ["O", 0.5914, 0.2227, 0.7921], ["O", 0.6314, 0.2883, 0.2787], ["Mg", 0.532, 0.0647, 0.828], ["O", 0.3666, 0.5885, 0.9216], ["N", 0.161, 0.3907, 0.0381], ["O", 0.4661, 0.9055, 0.4959], ["O", 0.6024, 0.6894, 0.8752], ["N", 0.9066, 0.3779, 0.8606], ["O", 0.8433, 0.8595, 0.151], ["O", 0.119, 0.8489, 0.2552], ["O", 0.7504, 0.8276, 0.5778], ["O", 0.385, 0.3281, 0.8617], ["O", 0.2269, 0.7476, 0.4897], ["Mg", 0.635, 0.4286, 0.144], ["Mg", 0.5196, 0.6719, 0.2269], ["O", 0.6197, 0.4673, 0.9567], ["Mg", 0.7465, 0.4661, 0.6117], ["Mg", 0.2007, 0.7261, 0.1705], ["Mg", 0.0152, 0.2034, 0.3042], ["O", 0.6586, 0.7432, 0.3154], ["O", 0.4536, 0.9636, 0.9594], ["Mg", 0.6808, 0.8601, 0.1917], ["Mg", 0.7002, 0.2237, 0.6502], ["O", 0.8587, 0.1494, 0.2483], ["O", 0.0299, 0.7465, 0.6111], ["O", 0.1201, 0.0891, 0.2347], ["O", 0.6452, 0.0102, 0.2632], ["O", 0.0972, 0.2388, 0.4582], ["Mg", 0.7811, 0.9907, 0.8575], ["O", 0.4384, 0.3938, 0.3992], ["Mg", 0.6588, 0.1563, 0.1497], ["Mg", 0.721, 0.9904, 0.6302], ["Mg", 0.0569, 0.5419, 0.9941], ["Mg", 0.3512, 0.6697, 0.5857], ["O", 0.079, 0.4894, 0.6023], ["N", 0.2312, 0.0895, 0.9675], ["Mg", 0.9022, 0.7982, 0.5072], ["N", 0.9424, 0.6634, 0.3761], ["Mg", 0.0616, 0.3104, 0.9112], ["O", 0.5549, 0.7754, 0.0906], ["Mg", 0.8099, 0.3261, 0.2376], ["Mg", 0.398, 0.8524, 0.1058], ["Mg", 0.8314, 0.2275, 0.9627], ["Hf", 0.6071, 0.7346, 0.4859], ["N", 0.1001, 0.2037, 0.7647], ["N", 0.3254, 0.7776, 0.7392], ["O", 0.7683, 0.5021, 0.2252], ["O", 0.7376, 0.3082, 0.0693], ["O", 0.012, 0.9368, 0.0094], ["Mg", 0.9304, 0.2504, 0.7184], ["Mg", 0.5625, 0.2719, 0.4337], ["O", 0.0785, 0.6338, 0.8497], ["Mg", 0.5522, 0.3041, 0.9412], ["Mg", 0.0963, 0.9743, 0.377], ["Mg", 0.9758, 0.5273, 0.7387]]}, "run_times": ["r²SCAN and HSE06 on the channel's crystal in our DFT code (8 atoms): 8 s on 16 vCPUs (Intel Xeon).", "melt, quench and vibrations of the glass with PET-MAD, 6 runs (120 atoms): 2,553 to 2,825 s each on 4 vCPUs (AMD EPYC).", "r²SCAN relaxation of the glass in our DFT code, 6 runs (120 atoms): 159 to 443 s each on 16 vCPUs (AMD EPYC, Intel Xeon).", "levels of the glass in our DFT code, once with HSE06 and twice with dielectric-dependent PBE0, 6 runs (120 atoms): 344 to 955 s each on 16 vCPUs (AMD EPYC, Intel Xeon).", "melt and quench of the insulator on the channel with PET-MAD, 10 runs (299 atoms): 1,474 to 18,389 s each on 16 vCPUs (AMD EPYC).", "r²SCAN relaxation of the stack in our DFT code, 10 runs (395 atoms): 180 to 540 s each on 16 vCPUs (AMD EPYC, Intel Xeon)."]}